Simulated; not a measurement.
{"formula": "BaLa3Mn4O10", "space_group": "Cc", "property": "Bader charges", "method": {"name": "r²SCAN+U (U = 1.7 eV on Mn), with Bader's analysis of the density", "program": "our DFT code", "known_error": "In our tests on over 100 crystals, our DFT code's and VASP's mean charges of an element differed by 0.01 e in the median, and by about 0.3 e at most, in perchlorates, where our DFT code's match a calculation with all the electrons."}, "notes": ["Sites are numbered by element in the order of the structure's list, and are given only where an element's atoms differ by 0.05 e or more.", "A Bader charge is not an oxidation state: in a salt it's usually smaller, and in an alloy it also counts how the atoms share the space.", "Our own script averages the atoms' charges, and gives any maximum of the density on a bond between two like atoms of a non-metal or metalloid to those atoms.", "The remaining notes are on the crystal's structure and ground state.", "In our tests on oxides, the gap in r²SCAN with a U missed measured ones by 0.5 eV on average, and was about as often too wide as too narrow.", "r²SCAN+U can choose the wrong magnetic order, or give one to a crystal that really has none."], "caution": "The crystal's structure or ground state is in some doubt; see the notes after the results.", "structure": {"cell": {"a": 17.294, "b": 5.605, "c": 11.404, "beta": 109.13}, "sites": [["Ba", "4a", -0.001, 0.0062, 0], ["La", "4a", 0.0027, 0.4819, 0.7629], ["La", "4a", 0.2249, 0.4899, 0.3583], ["La", "4a", 0.2279, 0.0195, 0.1266], ["Mn", "4a", 0.1157, 0.0027, 0.3127], ["Mn", "4a", 0.1178, 0.4947, 0.5636], ["Mn", "4a", 0.3638, 0.0345, 0.9594], ["Mn", "4a", 0.3657, 0.469, 0.6613], ["O", "4a", 0.1013, 0.2757, 0.1825], ["O", "4a", 0.1196, 0.2526, 0.6851], ["O", "4a", 0.133, 0.2549, 0.4508], ["O", "4a", 0.1327, 0.2608, 0.9492], ["O", "4a", 0.251, 0.0421, 0.3438], ["O", "4a", 0.2557, 0.4538, 0.1699], ["O", "4a", 0.3511, 0.3907, 0.9887], ["O", "4a", 0.3663, 0.0975, 0.6343], ["O", "4a", 0.4773, -0.0057, 0.4502], ["O", "4a", 0.4823, 0.4425, 0.2567]], "relaxed_in": "r²SCAN+U (U = 1.7 eV on Mn)", "starting_structure": "a calculated one from the Materials Project"}, "values": {"mean_charges_e": {"Ba": 1.54, "La": 2.11, "Mn": 1.52, "O": -1.39}, "charges_of_unlike_sites_e": {"Mn1": 1.57, "Mn2": 1.72, "Mn3": 1.4, "Mn4": 1.4, "O1": -1.37, "O2": -1.36, "O3": -1.36, "O4": -1.37, "O5": -1.4, "O6": -1.4, "O7": -1.42, "O8": -1.43, "O9": -1.41, "O10": -1.42}, "mean_basin_volumes_Å3": {"Ba": 22.4, "La": 18.8, "Mn": 10.7, "O": 14.0}}, "ground_state": {"method": "r²SCAN+U", "program": "our DFT code", "energy_above_hull_meV_per_atom": 34, "magnetic_order": "antiferromagnetic", "kind_of_order_is_decided_in_this_method": false}, "notes_on_the_results": {"notes": ["The remaining notes are on the crystal's structure and ground state.", "The magnetic order is undecided, since the lowest states are too close to rank with confidence."]}, "run_times": {"this_property": ["Our DFT code, r²SCAN+U single point with Bader charges (72 atoms, 50 k-points, spin-polarised): 16 min on 16 vCPUs (Intel Xeon)."]}}